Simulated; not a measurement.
{"formula": "CrPaOsO6", "space_group": "P-31c", "property": "orbital make-up of the electronic states", "method": {"name": "r²SCAN+U (U = 1 eV on Cr), with Löwdin's projections of the states", "program": "our DFT code", "known_error": "In our tests on eleven compounds of Cr to Ni, VASP's U, which acts on other orbitals than our DFT code's, gave the d states 1 to 9 points more of the valence edge, in one made the lowest empty state another band's, and moved the d states' centre up by up to 0.4 eV and the anion's p down by up to 0.6 in the five where those were compared, while another choice of orbitals often changes a share by 10 to 60% of itself."}, "notes": ["Our DFT code projects the states on free atoms' orbitals, made orthogonal by Löwdin's method, and our own script averages over energy, so counts and shares are approximate.", "A shell's centre is the mean energy of the middle 80% of its filled states, over all its element's atoms, and its marks are the means around their 10% and 90% points. Its count includes its share of the bonds, so a formally empty shell has one too.", "What a shell has below the lowest energy that is counted, as in the 2s bands of N, O and F, is left out, so its count can be short.", "Energies are from the valence-band top, and states are counted down to −12 eV. A shell may have gaps between its marks, so its centre is a mean and needn't be a level. Weight in a distant band can pull a mark far out, and the centre too.", "The U lowers the filled states of the shell that it acts on and raises the empty ones, so these figures depend on its size.", "In reality the 5f states of Pa are much changed by spin–orbit coupling and by correlation, which are left out, so their figures are only a rough guide.", "The shares of the highest filled and the lowest empty state are means over any states that are degenerate with them. Those within 0.3 eV can differ, since a flatter band nearby can outweigh that state.", "The rest of the states lies in shells that aren't named, such as most elements' outer s, or in no orbital, as between the atoms. Most metals' empty p shells aren't projected on, so their neighbours' counts and shares take in part of that weight.", "The d shell of Pa is wide enough to take in part of the neighbours' states, so its weight in the filled states can be too high.", "These states are calculated without spin–orbit coupling, which would split Os 5d, and could mix or swap the make-up of the band edges.", "The remaining notes are on the crystal's structure and ground state.", "Few compounds of Pa have been made, so a missing competing phase is likelier than usual.", "The ground state's two gaps alone don't show whether spin–orbit coupling has inverted the bands.", "The magnetic orders were compared without spin–orbit coupling, which is strong on Os, and can change which is lowest.", "r²SCAN+U can choose the wrong magnetic order, or give one to a crystal that really has none."], "caution": "The crystal's structure or ground state is in some doubt; see the notes after the results.", "values": {"filled_shells": {"Cr 3d": {"electrons_per_atom": 4.1, "centre_eV": -3.64, "lower_mark_eV": -6.7, "upper_mark_eV": -1.7}, "Pa 6d": {"electrons_per_atom": 1.5, "centre_eV": -5.76, "lower_mark_eV": -7.6, "upper_mark_eV": -2.5}, "Pa 5f": {"electrons_per_atom": 1.6, "centre_eV": -3.75, "lower_mark_eV": -6.4, "upper_mark_eV": -1.0}, "Os 5d": {"electrons_per_atom": 5.6, "centre_eV": -3.87, "lower_mark_eV": -7.4, "upper_mark_eV": -0.5}, "O 2p": {"electrons_per_atom": 4.8, "centre_eV": -4.82, "lower_mark_eV": -7.2, "upper_mark_eV": -2.5}}, "shares_within_0.3_eV_of_the_valence_band_top_percent": {"Os 5d": 60, "O 2p": 19, "Cr 3d": 8, "Pa 5f": 8, "Pa 6d": 2, "the rest": 2}, "shares_within_0.3_eV_of_the_conduction_band_bottom_percent": {"Os 5d": 61, "O 2p": 16, "Pa 5f": 10, "Cr 3d": 8, "Pa 6d": 2, "the rest": 2}, "shares_of_the_highest_filled_state_percent": {"Os 5d": 57, "O 2p": 26, "Pa 5f": 7, "Cr 3d": 5, "Pa 6d": 2, "the rest": 2}, "shares_of_the_lowest_empty_state_percent": {"Os 5d": 53, "Cr 3d": 19, "O 2p": 15, "Pa 5f": 10, "Pa 6d": 1, "the rest": 2}, "other_spins_edge_below_the_valence_band_top_eV": 0.5, "other_spins_edge_above_the_conduction_band_bottom_eV": 0.98, "top_and_bottom_have_opposite_spins": false}, "structure": {"cell": {"a": 5.276, "c": 8.639}, "sites": [["Cr", "2c", "1/3", "2/3", 0.25], ["Pa", "2d", "2/3", "1/3", 0.25], ["Os", "2b", 0, 0, 0], ["O", "12i", 0.0267, 0.3361, 0.1249]], "relaxed_in": "r²SCAN+U (U = 1 eV on Cr)", "starting_structure": "a calculated one from the Alexandria database"}, "ground_state": {"method": "r²SCAN+U", "program": "our DFT code", "energy_above_hull_meV_per_atom": 212, "magnetic_order": "ferrimagnetic", "kind_of_order_is_decided_in_this_method": false}, "notes_on_the_results": {"notes": ["The remaining notes are on the crystal's structure and ground state.", "The magnetic order is undecided, since the states that were compared may fill their orbitals differently.", "In its magnetic order, a distortion strains the crystal by up to 0.8% and shifts atoms by up to 0.03 Å, which is averaged out in the structure that is given.", "The electrons with a U may settle in several states, and this is the lowest that a search found in this cell.", "The crystal has moments on Os, which has no U, and in our tests on such compounds so narrow a gap in r²SCAN+U was typically a seventh of HSE06's."]}, "run_times": {"this_property": ["Our DFT code, r²SCAN+U single point with density of states (18 atoms, 196 k-points, 1,008-point k-mesh for the density of states, spin-polarised): 2.3 min on 16 vCPUs (Intel Xeon)."]}}